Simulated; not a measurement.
{"formula": "Ba2PtSn3", "space_group": "Pmm2", "property": "Bader charges", "method": {"name": "r²SCAN, with Bader's analysis of the density", "program": "our DFT code", "known_error": "In our tests on over 100 crystals, our DFT code's and VASP's mean charges of an element differed by 0.01 e in the median, and by about 0.3 e at most, in perchlorates, where our DFT code's match a calculation with all the electrons."}, "notes": ["Sites are numbered by element in the order of the structure's list, and are given only where an element's atoms differ by 0.05 e or more.", "A Bader charge is not an oxidation state: in a salt it's usually smaller, and in an alloy it also counts how the atoms share the space.", "Our own script averages the atoms' charges, and gives any maximum of the density on a bond between two like atoms of a non-metal or metalloid to those atoms.", "Electrons between the atoms, as in an electride, count as an atom's unless the density has a maximum there.", "The values leave out spin–orbit coupling."], "structure": {"cell": {"a": 4.703, "b": 5.1, "c": 8.296}, "sites": [["Ba", "1a", 0, 0, 0], ["Ba", "1c", 0.5, 0, 0.4732], ["Pt", "1b", 0, 0.5, 0.3078], ["Sn", "1b", 0, 0.5, 0.6246], ["Sn", "1d", 0.5, 0.5, 0.1685], ["Sn", "1d", 0.5, 0.5, 0.8227]], "relaxed_in": "r²SCAN", "starting_structure": "a calculated one from the Alexandria database"}, "values": {"mean_charges_e": {"Ba": 1.31, "Pt": -1.32, "Sn": -0.43}, "charges_of_unlike_sites_e": {"Sn1": -0.42, "Sn2": -0.22, "Sn3": -0.66}, "mean_basin_volumes_Å3": {"Ba": 29.7, "Pt": 33.9, "Sn": 35.2}}, "ground_state": {"method": "r²SCAN", "program": "our DFT code", "energy_above_hull_meV_per_atom": 34, "magnetic_order": "none"}, "run_times": {"this_property": ["Our DFT code, r²SCAN single point with Bader charges (6 atoms, 450 k-points): 33 s on 4 vCPUs (AMD EPYC)."]}}